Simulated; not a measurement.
{"formula": "Cr2Rh3Pt4", "space_group": "C2/m", "property": "electric field gradients and quadrupole couplings", "method": {"name": "r²SCAN", "program": "dft", "known_error": "These runs use the DFT code's usual PAW data, as the ground state did."}, "notes": ["The gradients are for atoms at rest. Vzz is the tensor's principal value of largest size. A coupling is the size of eQVzz/h, for the isotope's tabulated quadrupole moment Q (Stone, IAEA, INDC(NDS)-0833, 2021). A site's number counts its element's sites in the structure's order.", "Spin–orbit coupling is left out, which can move the gradients at and beside Pt. In our tests it moved some heavy elements' by next to nothing, and Bi's in Bi₂Se₃ by over half.", "The gradients are those of the magnetic state, whose order, uneven filling of the orbitals or slight distortion can give a site a gradient or an asymmetry that the structure's symmetry forbids. Where it makes a site's atoms differ, the largest is given. An NQR line leaves out the hyperfine field of that order, which would split it.", "The remaining notes are on the crystal's structure and ground state.", "r²SCAN puts the magnetic metals Cr, Fe and Co too low in energy beside many of their compounds, so one that has been made can seem unstable, most of all where that element is among its competing phases.", "r²SCAN can give a metal moments that are too large, or that the real one lacks, and can choose the wrong order."], "caution": "Some of these results are doubtful; see the notes after them.", "structure": {"cell": {"a": 8.637, "b": 3.859, "c": 8.169, "beta": 108.57}, "sites": [["Cr", "4i", 0.3336, 0, 0.7755], ["Rh", "2a", 0, 0, 0], ["Rh", "4i", 0.3327, 0, 0.4524], ["Pt", "4i", 0.003, 0, 0.6701], ["Pt", "4i", 0.3324, 0, 0.1096]], "relaxed_in": "r²SCAN", "starting_structure": "a calculated one from the Alexandria database"}, "values": {"sites": {"Cr": {"Vzz_1e21_V_per_m2": -0.16, "asymmetry": 0.77, "isotope": "53Cr", "quadrupole_coupling_size_MHz": 0.575, "highest_NQR_line_MHz": 0.315}, "Rh1": {"Vzz_1e21_V_per_m2": -2.63, "asymmetry": 0.36}, "Rh2": {"Vzz_1e21_V_per_m2": -1.22, "asymmetry": 0.58}, "Pt1": {"Vzz_1e21_V_per_m2": 3.5, "asymmetry": 0.76, "Vzz_axis": "at 32° to its shortest bond (to Cr)"}, "Pt2": {"Vzz_1e21_V_per_m2": 2.7, "asymmetry": 0.73, "Vzz_axis": "at 78° to its shortest bond (to Pt)"}}}, "ground_state": {"method": "r²SCAN", "program": "dft", "energy_above_hull_meV_per_atom": 47, "magnetic_order": "antiferromagnetic"}, "notes_on_the_results": {"notes": ["By Löwdin's projections in the DFT code, Pt1's d orbitals hold 8.90 electrons, and dxy + dx²−y² − (dxz + dyz)/2 − dz² is −0.04, with z along the axis of Vzz; Pt2's d orbitals hold 8.90 electrons, and dxy + dx²−y² − (dxz + dyz)/2 − dz² is −0.06, with z along the axis of Vzz. These counts move charge from anions to cations, so they compare only between sites with like neighbours, and to about 0.03 electron. A positive imbalance makes Vzz more positive, but uneven p orbitals, which aren't counted, often outweigh it.", "The gradient at Pt1 and Pt2 is what is left of large parts that cancel.", "At Cr, Rh1 and Rh2, a coarser mesh of k-points may change the gradient by up to a quarter, or by 0.04 × 10²¹ V/m² where it is small.", "We haven't compared a gradient at Pt1 and Pt2 with measurement, so the known error doesn't cover it."]}, "run_times": {"this_property": ["r²SCAN single point with electric field gradients (18 atoms, 720 k-points, spin-polarised): 2.4 min on 16 vCPUs (Intel Xeon).", "r²SCAN single point with electric field gradients on a coarser k-mesh as a check (18 atoms, 350 k-points, spin-polarised): 52 s on 16 vCPUs (Intel Xeon).", "r²SCAN single point (18 atoms, 350 k-points, spin-polarised): 91 s on 16 vCPUs (Intel Xeon).", "Together these used 76 vCPU-minutes."]}}